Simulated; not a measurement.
{"formula": "Ni3Au2Al2", "space_group": "R-3m", "property": "orbital make-up of the electronic states", "method": {"name": "r²SCAN, with Löwdin's projections of the states", "program": "our DFT code", "known_error": "In our tests on 61 crystals, our DFT code and VASP agreed within 0.05 eV on a centre and 1 point on a share nine times in ten, but another choice of orbitals often changes a share by 10 to 60% of itself, and typically moves a centre by 0.1 eV, or by 0.3 for an early metal's d and 0.7 for a metal's p."}, "notes": ["Our DFT code projects the states on free atoms' orbitals, made orthogonal by Löwdin's method, and our own script averages over energy, so counts and shares are approximate.", "A shell's centre is the mean energy of the middle 80% of its filled states, over all its element's atoms, and its marks are the means around their 10% and 90% points. Its count includes its share of the bonds, so a formally empty shell has one too.", "Energies are from the Fermi level, and states are counted down to −12 eV, or −17 for Al 3p. A shell may have gaps between its marks, so its centre is a mean and needn't be a level. Weight in a distant band can pull a mark far out, and the centre too.", "Densities of states are of both spins, and are converged to about 5%, except beside narrow peaks and in dips. Those at the Fermi level are averaged over about 0.1 eV, so beside a steep edge they take in its tail.", "The rest of the states lies in shells that aren't named, such as most elements' outer s, or in no orbital, as between the atoms. Most metals' empty p shells aren't projected on, so their neighbours' counts and shares take in part of that weight.", "These states are calculated without spin–orbit coupling, which would split Au 5d."], "structure": {"cell": {"a": 4.066, "c": 20.228}, "sites": [["Ni", "3a", 0, 0, 0], ["Ni", "6c", 0, 0, 0.2646], ["Au", "6c", 0, 0, 0.1285], ["Al", "6c", 0, 0, 0.3846]], "relaxed_in": "r²SCAN", "starting_structure": "a calculated one from the Alexandria database"}, "values": {"filled_shells": {"Ni 3d": {"electrons_per_atom": 9.0, "centre_eV": -1.82, "lower_mark_eV": -3.9, "upper_mark_eV": -0.8}, "Au 5d": {"electrons_per_atom": 9.6, "centre_eV": -4.87, "lower_mark_eV": -6.3, "upper_mark_eV": -2.4}, "Al 3p": {"electrons_per_atom": 2.4, "centre_eV": -4.2, "lower_mark_eV": -7.7, "upper_mark_eV": -1.0}}, "states_at_the_fermi_level_per_eV_per_atom": 0.49, "mean_states_per_eV_per_atom_in_ranges_from_the_fermi_level": {"−1.5 to 0 eV": 1.3, "−0.3 to 0 eV": 0.56, "0 to 0.3 eV": 0.48, "0 to 1.5 eV": 0.32}, "shares_at_the_fermi_level_percent": {"Ni 3d": 50, "Al 3p": 21, "Au 5d": 7, "the rest": 23}, "states_at_the_fermi_level_per_eV_per_atom_of_its_element": {"Ni 3d": 0.57, "Au 5d": 0.12, "Al 3p": 0.36}}, "ground_state": {"method": "r²SCAN", "program": "our DFT code", "energy_above_hull_meV_per_atom": 99, "magnetic_order": "none"}, "notes_on_the_results": {"notes": ["Within 1.5 eV of the Fermi level the density of states, per eV and atom and averaged over about 0.1 eV, is highest (2.82) at −1.45 eV. It stays above half of that from −1.93 to −1.02 eV, which reaches beyond those 1.5 eV. Within 1.5 eV of the Fermi level it is lowest (0.21) at the upper end of that range."]}, "run_times": {"this_property": ["Our DFT code, r²SCAN single point with density of states (7 atoms, 10×10×10 k-mesh, 19×19×19 k-mesh for the density of states): 20 s on 16 vCPUs (AMD EPYC)."]}}